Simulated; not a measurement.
{"formula": "Y6Pd2N", "space_group": "P2_1/c", "property": "plasma frequency and Fermi velocity", "method": {"name": "r²SCAN", "program": "The DFT code and BoltzTraP2 26.3.1", "known_error": "In our tests on 28 metals, its plasma frequencies missed the measured ones by 13% in the median and were mostly too high, most of all in the magnets Fe and FeSn, at 1.7 and 2.6 times the measured."}, "notes": ["BoltzTraP2 interpolated the bands from 2670 irreducible k-points. The sums over the Fermi surface are at 300 K, without spin–orbit coupling. The plasma frequency is Drude's, unscreened. All electrons are taken to have one mean free path λ, which isn't calculated. Correlations that make electrons heavier are left out.", "These are the figures of the magnetic order that is given, and can change much with that order."], "caution": "The crystal's structure or ground state is in some doubt; see the notes after the results.", "structure": {"cell": {"a": 6.542, "b": 6.954, "c": 11.528, "beta": 123.68}, "sites": [["Y", "4e", 0.1288, 0.03, 0.2405], ["Y", "4e", 0.2375, 0.6999, 0.0565], ["Y", "4e", 0.3587, 0.1829, 0.0556], ["Pd", "4e", 0.287, 0.0825, 0.7518], ["N", "2a", 0, 0, 0]], "relaxed_in": "r²SCAN", "starting_structure": "a calculated one from the Alexandria database"}, "values": {"plasma_frequency_eV": 1.67, "rms_fermi_velocity_1e5_m_per_s": 1.65, "resistivity_times_mean_free_path_1e-16_ohm_m2": 32.0, "lowest_plasma_frequency_eV": 1.57, "highest_plasma_frequency_eV": 1.75, "resistivity_times_mean_free_path_along_best_axis_1e-16_ohm_m2": 30.0, "resistivity_times_mean_free_path_along_worst_axis_1e-16_ohm_m2": 36.0, "spin_polarisation_of_current_percent": -15}, "ground_state": {"method": "r²SCAN", "program": "dft", "energy_above_hull_meV_per_atom": 25, "magnetic_order": "ferromagnetic", "kind_of_order_is_decided_in_this_method": false}, "notes_on_the_results": {"notes": ["The plasma frequency is 1.75 eV normal to the ab plane, 1.67 along b and 1.57 along a, with a root mean square of 1.67.", "The resistivity times λ is 30.0 × 10⁻¹⁶ Ω m² at 2° from the normal to the ab plane, 30.8 along b and 36.0 at 2° from a, with a harmonic mean of 32.0.", "The mean plasma frequency is 1.08 eV for the majority spin and 1.26 eV for the minority spin, which add in squares. In these sums the two spins have 0.43 and 0.52 states per eV and atom, with root-mean-square velocities of 1.60 and 1.69 × 10⁵ m/s. With one relaxation time, the current's spin polarisation is 15%, in favour of the minority spin.", "The remaining notes are on the crystal's structure and ground state.", "The magnetic order is undecided, since a rougher run with opposed spins, which are slight within the atomic spheres, ended near or below parallel spins and wasn't followed up. DFT often gives a metal weak moments that the real one lacks, so this one's may not be real."]}, "run_times": {"this_property": ["r²SCAN single point with band energies, 16 runs (18 atoms, 216 k-points, spin-polarised): from 72 s (bands at 57 k-points) to 4.7 min (bands at 331 k-points) on 16 vCPUs, summing to 41 min.", "BoltzTraP2, band interpolation and Boltzmann transport, 5 runs (18 atoms): from 5 s (19 bands, 57 irreducible k-points) to 41 s (20 bands, 2,670 irreducible k-points) on 4 vCPUs (AMD EPYC), summing to 63 s.", "Together these used 11 vCPU-hours."]}}